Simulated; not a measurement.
{"material": "amorphous Ta₀.₇Er₀.₃O₂.₂ on 4H-SiC", "family": "amorphous insulators on GaN and silicon carbide", "design": {"channel": "4H-SiC", "host": "Ta", "guest": "Er", "share": 0.3, "nitrogen": 0}, "what": "one periodic stack of amorphous Ta₀.₇Er₀.₃O₂.₂ and 4H-SiC(0001), with two interfaces", "formula": "Er9Ta21C120H24O78Si120", "method": "Quenched from the melt with the learned potential PET-MAD, and partly relaxed in r²SCAN (our DFT code) with the channel's inner planes held. The barriers use this stack's line-up, HSE06 edges for the channel, and dielectric-dependent PBE0 edges for the vibrating glass. The channel is two mirrored halves, whose backs are capped with hydrogen and face each other across a gap.", "check_against_measurements": {"summary": "Barriers for holes were compared with 18 photoemission values from three groups, mostly of simple oxides on GaN. A change of insulator within one group's values was 0.63 eV off, against 1.03 eV for predicting no change, but among the metal oxides alone it was hardly better than predicting no change. Barriers for electrons failed the same check (1.6 eV off, no better than no change), and oxynitrides, the interface's own dipole and the other properties are unchecked.", "properties": {"barrier for holes": {"bar": "missed, with an error in a change of 0.63 eV, where 0.5 was allowed and predicting no change gives 1.03", "least_change_taken_as_resolved": "0.65 eV"}}, "failed": {"barrier for electrons": "an error in a change of 1.63 eV, against a bar of 0.50 and 1.60 for predicting no change"}}, "known_limit": "Against 12 measured cases on GaN and SiC, ten of this method's conduction edges were within about 0.8 eV, as often high as low. MgO's was about 3 eV too low, and that of an oxide of Al and Ti 1.5 eV too high. So a change in the barrier for electrons between insulators was no better than predicting none. Where our DFT code holds a lanthanide's 4f shell in the core, it uses pslibrary's PAW files with an added f projector. That projector was set by agreement with VASP, so a repeat in VASP isn't wholly independent.", "caveats": ["The learned potential treated Er as Y. DFT has Er with its 4f shell in the core, so the edges leave out any 4f levels.", "By our own rule, a cell is partly crystallised if its cations' strongest Bragg peak is over half a perfect crystal's. Glassy ones have 0.15 to 0.4 of it, and some lie between.", "The hybrid's gaps of these glasses can miss those of real films by about 2 eV either way. Silica's is 9.9 eV against a measured 8.9 (Afanas'ev and Stesmans, 2000), and MgO's barriers on GaN are 2.3 eV for holes and 0.1 for electrons, against a measured 1.2 and 2.8 (Supardan and colleagues, 2019)."], "quench_ps": 13.8, "partly_crystallised": false, "strongest_bragg_peak_of_the_cations": 0.247, "barriers_ev": {"electrons": 0.618, "holes": 1.839}, "r2scan_gap_at_one_k_point_ev": 2.791, "largest_force_left_ev_angstrom": 0.237, "structure_from_learned_potential": {"lattice_angstrom": [[9.228, 5.328, 0.0], [-9.228, 5.328, 0.0], [0.0, 0.0, 45.666]], "sites_fractional": [["Si", 0.0001, 0.5064, 0.6006], ["Si", 0.1634, 0.8385, 0.6009], ["Si", 0.9996, 0.007, 0.6001], ["Si", 0.1674, 0.3442, 0.6003], ["Si", 0.3335, 0.6732, 0.601], ["Si", 0.3338, 0.1692, 0.5993], ["Si", 0.499, 0.5009, 0.6014], ["Si", 0.6603, 0.8323, 0.6018], ["Si", 0.4988, 0.0043, 0.5992], ["Si", 0.6657, 0.3342, 0.5984], ["Si", 0.8327, 0.668, 0.6007], ["Si", 0.8335, 0.1743, 0.6002], ["C", 0.1664, 0.6724, 0.587], ["C", 0.3308, 0.0013, 0.5863], ["C", 0.167, 0.1735, 0.587], ["C", 0.3354, 0.5068, 0.5868], ["C", 0.4988, 0.8369, 0.5867], ["C", 0.4987, 0.335, 0.586], ["C", 0.6663, 0.6691, 0.5875], ["C", 0.8301, 0.0024, 0.5883], ["C", 0.666, 0.1682, 0.5853], ["C", 0.8334, 0.503, 0.5863], ["C", 0.9975, 0.8378, 0.5868], ["C", 0.9995, 0.3391, 0.5864], ["Si", 0.1667, 0.6677, 0.5454], ["Si", 0.3327, 0.9998, 0.5449], ["Si", 0.1668, 0.1682, 0.5452], ["Si", 0.3339, 0.5013, 0.5454], ["Si", 0.4997, 0.8335, 0.5452], ["Si", 0.4995, 0.3336, 0.5449], ["Si", 0.6665, 0.6671, 0.5456], ["Si", 0.8323, 0.9999, 0.5456], ["Si", 0.6666, 0.1667, 0.5445], ["Si", 0.8336, 0.5006, 0.545], ["Si", 0.9994, 0.834, 0.5452], ["Si", 0.9999, 0.3346, 0.5451], ["C", 0.1667, 0.5, 0.5313], ["C", 0.3333, 0.8333, 0.5313], ["C", 0.1667, 1.0, 0.5313], ["C", 0.3333, 0.3333, 0.5313], ["C", 0.5, 0.6667, 0.5313], ["C", 0.5, 0.1667, 0.5313], ["C", 0.6667, 0.5, 0.5313], ["C", 0.8333, 0.8333, 0.5313], ["C", 0.6667, 1.0, 0.5313], ["C", 0.8333, 0.3333, 0.5313], ["C", 0.0, 0.6667, 0.5313], ["C", 0.0, 0.1667, 0.5313], ["Si", 0.1667, 0.5, 0.4898], ["Si", 0.3333, 0.8333, 0.4898], ["Si", 0.1667, 1.0, 0.4898], ["Si", 0.3333, 0.3333, 0.4898], ["Si", 0.5, 0.6667, 0.4898], ["Si", 0.5, 0.1667, 0.4898], ["Si", 0.6667, 0.5, 0.4898], ["Si", 0.8333, 0.8333, 0.4898], ["Si", 0.6667, 1.0, 0.4898], ["Si", 0.8333, 0.3333, 0.4898], ["Si", 0.0, 0.6667, 0.4898], ["Si", 0.0, 0.1667, 0.4898], ["C", 0.1667, 0.6667, 0.476], ["C", 0.3333, 0.0, 0.476], ["C", 0.1667, 0.1667, 0.476], ["C", 0.3333, 0.5, 0.476], ["C", 0.5, 0.8333, 0.476], ["C", 0.5, 0.3333, 0.476], ["C", 0.6667, 0.6667, 0.476], ["C", 0.8333, 0.0, 0.476], ["C", 0.6667, 0.1667, 0.476], ["C", 0.8333, 0.5, 0.476], ["C", 0.0, 0.8333, 0.476], ["C", 0.0, 0.3333, 0.476], ["Si", 0.1667, 0.6667, 0.4347], ["Si", 0.3333, 0.0, 0.4347], ["Si", 0.1667, 0.1667, 0.4347], ["Si", 0.3333, 0.5, 0.4347], ["Si", 0.5, 0.8333, 0.4347], ["Si", 0.5, 0.3333, 0.4347], ["Si", 0.6667, 0.6667, 0.4347], ["Si", 0.8333, 0.0, 0.4347], ["Si", 0.6667, 0.1667, 0.4347], ["Si", 0.8333, 0.5, 0.4347], ["Si", 0.0, 0.8333, 0.4347], ["Si", 0.0, 0.3333, 0.4347], ["C", 1.0, 0.5, 0.421], ["C", 0.1667, 0.8333, 0.421], ["C", 0.0, 0.0, 0.421], ["C", 0.1667, 0.3333, 0.421], ["C", 0.3333, 0.6667, 0.421], ["C", 0.3333, 0.1667, 0.421], ["C", 0.5, 0.5, 0.421], ["C", 0.6667, 0.8333, 0.421], ["C", 0.5, 1.0, 0.421], ["C", 0.6667, 0.3333, 0.421], ["C", 0.8333, 0.6667, 0.421], ["C", 0.8333, 0.1667, 0.421], ["Si", 1.0, 0.5, 0.3796], ["Si", 0.1667, 0.8333, 0.3796], ["Si", 0.0, 0.0, 0.3796], ["Si", 0.1667, 0.3333, 0.3796], ["Si", 0.3333, 0.6667, 0.3796], ["Si", 0.3333, 0.1667, 0.3796], ["Si", 0.5, 0.5, 0.3796], ["Si", 0.6667, 0.8333, 0.3796], ["Si", 0.5, 1.0, 0.3796], ["Si", 0.6667, 0.3333, 0.3796], ["Si", 0.8333, 0.6667, 0.3796], ["Si", 0.8333, 0.1667, 0.3796], ["C", 0.1667, 0.6667, 0.3657], ["C", 0.3333, 0.0, 0.3657], ["C", 0.1667, 0.1667, 0.3657], ["C", 0.3333, 0.5, 0.3657], ["C", 0.5, 0.8333, 0.3657], ["C", 0.5, 0.3333, 0.3657], ["C", 0.6667, 0.6667, 0.3657], ["C", 0.8333, 0.0, 0.3657], ["C", 0.6667, 0.1667, 0.3657], ["C", 0.8333, 0.5, 0.3657], ["C", 0.0, 0.8333, 0.3657], ["C", 0.0, 0.3333, 0.3657], ["H", 0.1667, 0.6667, 0.3423], ["H", 0.3333, 0.0, 0.3423], ["H", 0.1667, 0.1667, 0.3423], ["H", 0.3333, 0.5, 0.3423], ["H", 0.5, 0.8333, 0.3423], ["H", 0.5, 0.3333, 0.3423], ["H", 0.6667, 0.6667, 0.3423], ["H", 0.8333, 0.0, 0.3423], ["H", 0.6667, 0.1667, 0.3423], ["H", 0.8333, 0.5, 0.3423], ["H", 0.0, 0.8333, 0.3423], ["H", 0.0, 0.3333, 0.3423], ["Si", 0.0045, 0.5062, 0.0007], ["Si", 0.1646, 0.8356, 0.0019], ["Si", 0.9999, 0.0045, 0.9979], ["Si", 0.1691, 0.3376, 0.9971], ["Si", 0.3329, 0.6697, 0.0012], ["Si", 0.3324, 0.1679, 0.0001], ["Si", 0.5008, 0.5062, 0.0011], ["Si", 0.6682, 0.8406, 0.9976], ["Si", 0.4962, 0.0005, 0.9997], ["Si", 0.6683, 0.3383, 0.0006], ["Si", 0.8324, 0.672, 0.9992], ["Si", 0.8334, 0.1728, 0.9995], ["C", 0.1672, 0.6701, 0.0148], ["C", 0.3327, 0.0025, 0.0144], ["C", 0.1672, 0.1708, 0.0125], ["C", 0.3323, 0.5021, 0.0136], ["C", 0.5007, 0.8365, 0.0132], ["C", 0.5, 0.3362, 0.0133], ["C", 0.6679, 0.6733, 0.0135], ["C", 0.8339, 0.0056, 0.0126], ["C", 0.6646, 0.1687, 0.0132], ["C", 0.8357, 0.5053, 0.0135], ["C", 0.9979, 0.8367, 0.0135], ["C", 0.0023, 0.3372, 0.0129], ["Si", 0.1665, 0.667, 0.0557], ["Si", 0.3334, 0.0006, 0.0554], ["Si", 0.1664, 0.1675, 0.0544], ["Si", 0.3327, 0.4999, 0.055], ["Si", 0.5007, 0.834, 0.0548], ["Si", 0.4998, 0.3335, 0.0551], ["Si", 0.6672, 0.6686, 0.0549], ["Si", 0.8335, 0.0009, 0.0543], ["Si", 0.6662, 0.1667, 0.055], ["Si", 0.8339, 0.5012, 0.0551], ["Si", 0.9991, 0.834, 0.0549], ["Si", 0.0007, 0.3336, 0.0547], ["C", 0.1667, 0.5, 0.0688], ["C", 0.3333, 0.8333, 0.0688], ["C", 0.1667, 1.0, 0.0688], ["C", 0.3333, 0.3333, 0.0688], ["C", 0.5, 0.6667, 0.0688], ["C", 0.5, 0.1667, 0.0688], ["C", 0.6667, 0.5, 0.0688], ["C", 0.8333, 0.8333, 0.0688], ["C", 0.6667, 1.0, 0.0688], ["C", 0.8333, 0.3333, 0.0688], ["C", 0.0, 0.6667, 0.0688], ["C", 0.0, 0.1667, 0.0688], ["Si", 0.1667, 0.5, 0.1103], ["Si", 0.3333, 0.8333, 0.1103], ["Si", 0.1667, 1.0, 0.1103], ["Si", 0.3333, 0.3333, 0.1103], ["Si", 0.5, 0.6667, 0.1103], ["Si", 0.5, 0.1667, 0.1103], ["Si", 0.6667, 0.5, 0.1103], ["Si", 0.8333, 0.8333, 0.1103], ["Si", 0.6667, 1.0, 0.1103], ["Si", 0.8333, 0.3333, 0.1103], ["Si", 0.0, 0.6667, 0.1103], ["Si", 0.0, 0.1667, 0.1103], ["C", 0.1667, 0.6667, 0.1241], ["C", 0.3333, 0.0, 0.1241], ["C", 0.1667, 0.1667, 0.1241], ["C", 0.3333, 0.5, 0.1241], ["C", 0.5, 0.8333, 0.1241], ["C", 0.5, 0.3333, 0.1241], ["C", 0.6667, 0.6667, 0.1241], ["C", 0.8333, 0.0, 0.1241], ["C", 0.6667, 0.1667, 0.1241], ["C", 0.8333, 0.5, 0.1241], ["C", 0.0, 0.8333, 0.1241], ["C", 0.0, 0.3333, 0.1241], ["Si", 0.1667, 0.6667, 0.1654], ["Si", 0.3333, 0.0, 0.1654], ["Si", 0.1667, 0.1667, 0.1654], ["Si", 0.3333, 0.5, 0.1654], ["Si", 0.5, 0.8333, 0.1654], ["Si", 0.5, 0.3333, 0.1654], ["Si", 0.6667, 0.6667, 0.1654], ["Si", 0.8333, 0.0, 0.1654], ["Si", 0.6667, 0.1667, 0.1654], ["Si", 0.8333, 0.5, 0.1654], ["Si", 0.0, 0.8333, 0.1654], ["Si", 0.0, 0.3333, 0.1654], ["C", 1.0, 0.5, 0.1791], ["C", 0.1667, 0.8333, 0.1791], ["C", 0.0, 0.0, 0.1791], ["C", 0.1667, 0.3333, 0.1791], ["C", 0.3333, 0.6667, 0.1791], ["C", 0.3333, 0.1667, 0.1791], ["C", 0.5, 0.5, 0.1791], ["C", 0.6667, 0.8333, 0.1791], ["C", 0.5, 1.0, 0.1791], ["C", 0.6667, 0.3333, 0.1791], ["C", 0.8333, 0.6667, 0.1791], ["C", 0.8333, 0.1667, 0.1791], ["Si", 1.0, 0.5, 0.2205], ["Si", 0.1667, 0.8333, 0.2205], ["Si", 0.0, 0.0, 0.2205], ["Si", 0.1667, 0.3333, 0.2205], ["Si", 0.3333, 0.6667, 0.2205], ["Si", 0.3333, 0.1667, 0.2205], ["Si", 0.5, 0.5, 0.2205], ["Si", 0.6667, 0.8333, 0.2205], ["Si", 0.5, 1.0, 0.2205], ["Si", 0.6667, 0.3333, 0.2205], ["Si", 0.8333, 0.6667, 0.2205], ["Si", 0.8333, 0.1667, 0.2205], ["C", 0.1667, 0.6667, 0.2344], ["C", 0.3333, 0.0, 0.2344], ["C", 0.1667, 0.1667, 0.2344], ["C", 0.3333, 0.5, 0.2344], ["C", 0.5, 0.8333, 0.2344], ["C", 0.5, 0.3333, 0.2344], ["C", 0.6667, 0.6667, 0.2344], ["C", 0.8333, 0.0, 0.2344], ["C", 0.6667, 0.1667, 0.2344], ["C", 0.8333, 0.5, 0.2344], ["C", 0.0, 0.8333, 0.2344], ["C", 0.0, 0.3333, 0.2344], ["H", 0.1667, 0.6667, 0.2578], ["H", 0.3333, 0.0, 0.2578], ["H", 0.1667, 0.1667, 0.2578], ["H", 0.3333, 0.5, 0.2578], ["H", 0.5, 0.8333, 0.2578], ["H", 0.5, 0.3333, 0.2578], ["H", 0.6667, 0.6667, 0.2578], ["H", 0.8333, 0.0, 0.2578], ["H", 0.6667, 0.1667, 0.2578], ["H", 0.8333, 0.5, 0.2578], ["H", 0.0, 0.8333, 0.2578], ["H", 0.0, 0.3333, 0.2578], ["O", 0.5752, 0.1188, 0.7416], ["O", 0.553, 0.8977, 0.8836], ["O", 0.0768, 0.3415, 0.83], ["Er", 0.3829, 0.6977, 0.8592], ["Ta", 0.9235, 0.8471, 0.7997], ["Ta", 0.1656, 0.0519, 0.6616], ["O", 0.8274, 0.6112, 0.6925], ["O", 0.4885, 0.4472, 0.7086], ["Er", 0.6365, 0.9811, 0.928], ["Er", 0.9152, 0.8678, 0.924], ["Ta", 0.9919, 0.6969, 0.6678], ["O", 0.2931, 0.5274, 0.7418], ["O", 0.4898, 0.3719, 0.9167], ["O", 0.7808, 0.6518, 0.8185], ["O", 0.5031, 0.4914, 0.6364], ["O", 0.1699, 0.0025, 0.9148], ["O", 0.8194, 0.6694, 0.9629], ["O", 0.3317, 0.6797, 0.6373], ["O", 0.2965, 0.2628, 0.8077], ["Ta", 0.6598, 0.2867, 0.7669], ["Ta", 0.2514, 0.8246, 0.8027], ["O", 0.5293, 0.1441, 0.8514], ["O", 0.0711, 0.8834, 0.6861], ["Er", 0.5374, 0.4537, 0.811], ["Er", 0.2582, 0.3061, 0.9199], ["Ta", 0.6627, 0.1494, 0.6594], ["O", 0.8302, 0.1917, 0.636], ["O", 0.318, 0.6655, 0.9655], ["O", 0.8261, 0.799, 0.7654], ["O", 0.8252, 0.1937, 0.9635], ["O", 0.7394, 0.21, 0.9115], ["O", 0.8209, 0.3719, 0.8556], ["Ta", 0.413, 0.9354, 0.7341], ["Ta", 0.8436, 0.3557, 0.9382], ["Ta", 0.3036, 0.9883, 0.9399], ["O", 0.1645, 0.3721, 0.6355], ["O", 0.6605, 0.9994, 0.681], ["O", 0.4775, 0.2912, 0.7675], ["Ta", 0.2731, 0.1426, 0.7684], ["Er", 0.6106, 0.2988, 0.8867], ["O", 0.4803, 0.9951, 0.9635], ["O", 0.9985, 0.002, 0.9628], ["O", 0.168, 0.8375, 0.9661], ["O", 0.1467, 0.8482, 0.6369], ["O", 0.2916, 0.203, 0.8683], ["O", 0.8398, 0.1608, 0.8549], ["O", 0.5356, 0.5997, 0.7752], ["O", 0.6914, 0.674, 0.9105], ["O", 0.0156, 0.4383, 0.9127], ["Ta", 0.4107, 0.6722, 0.7681], ["O", 0.0141, 0.5101, 0.964], ["O", 0.3142, 0.5507, 0.9105], ["O", 0.635, 0.7409, 0.6977], ["O", 0.9329, 0.7693, 0.8798], ["O", 0.0559, 0.7695, 0.8031], ["O", 0.1166, 0.2924, 0.8822], ["Ta", 0.7295, 0.9537, 0.8604], ["O", 0.6701, 0.8544, 0.9621], ["O", 0.3783, 0.4881, 0.8437], ["O", 0.2258, 0.2536, 0.7435], ["O", 0.3311, 0.1517, 0.9637], ["O", 0.0847, 0.024, 0.7863], ["O", 0.2262, 0.205, 0.6865], ["O", 0.781, 0.4742, 0.9172], ["Ta", 0.2017, 0.6029, 0.9316], ["O", 0.6855, 0.3572, 0.9645], ["O", 0.1151, 0.3741, 0.6931], ["O", 0.6645, 0.3224, 0.6339], ["Ta", 0.5326, 0.7905, 0.6743], ["O", 0.6419, 0.3261, 0.8086], ["O", 0.0155, 0.0268, 0.6367], ["O", 0.6377, 0.2592, 0.6868], ["O", 0.108, 0.6317, 0.6849], ["O", 0.5307, 0.8463, 0.7497], ["Ta", 0.7592, 0.6742, 0.8594], ["O", 0.2539, 0.7844, 0.9166], ["O", 0.2914, 0.8409, 0.8432], ["O", 0.2766, 0.7789, 0.761], ["O", 0.4457, 0.0729, 0.9097], ["O", 0.3253, 0.1518, 0.6355], ["O", 0.7688, 0.2152, 0.7888], ["O", 0.5092, 0.5128, 0.9655], ["Ta", 0.701, 0.1913, 0.8289], ["O", 0.178, 0.346, 0.9614], ["O", 0.6343, 0.8169, 0.6375], ["O", 0.3586, 0.585, 0.6842], ["Er", 0.2985, 0.005, 0.8715], ["O", 0.8698, 0.9188, 0.8341], ["O", 0.3466, 0.694, 0.8064], ["Ta", 0.2895, 0.3919, 0.7119], ["Er", 0.6227, 0.4481, 0.6683], ["O", 0.8173, 0.9765, 0.8993], ["O", 0.8411, 0.657, 0.6367], ["Ta", 0.6477, 0.5284, 0.9366], ["O", 0.4048, 0.859, 0.6976], ["O", 0.3403, 0.0184, 0.795], ["O", 0.6205, 0.7363, 0.8552], ["O", 0.1449, 0.5711, 0.8636], ["O", 0.0147, 0.527, 0.637], ["O", 0.2901, 0.0228, 0.7385], ["O", 0.5034, 0.0172, 0.6354], ["Er", 0.7, 0.6291, 0.7332], ["Ta", 0.2261, 0.3032, 0.8429], ["O", 0.6259, 0.4776, 0.8604], ["Ta", 0.0055, 0.3822, 0.8658], ["Ta", 0.1739, 0.515, 0.6634], ["O", 0.6254, 0.9831, 0.8277], ["O", 0.7579, 0.4665, 0.7507]]}, "structure_after_r2scan": {"lattice_angstrom": [[9.228, 5.328, 0.0], [-9.228, 5.328, 0.0], [0.0, 0.0, 45.666]], "sites_fractional": [["Si", 0.0005, 0.5023, 0.6008], ["Si", 0.1646, 0.834, 0.6005], ["Si", 0.9996, 0.0024, 0.6], ["Si", 0.1671, 0.3391, 0.6002], ["Si", 0.3334, 0.6677, 0.601], ["Si", 0.3333, 0.1646, 0.5993], ["Si", 0.5002, 0.4965, 0.6016], ["Si", 0.6611, 0.8274, 0.6017], ["Si", 0.4987, 0.0, 0.599], ["Si", 0.6659, 0.3297, 0.5988], ["Si", 0.8331, 0.6637, 0.6007], ["Si", 0.8333, 0.1699, 0.6003], ["C", 0.1667, 0.6682, 0.587], ["C", 0.3314, 0.9978, 0.586], ["C", 0.1667, 0.1695, 0.587], ["C", 0.3358, 0.5022, 0.5869], ["C", 0.499, 0.8329, 0.5869], ["C", 0.4989, 0.3309, 0.5862], ["C", 0.667, 0.6653, 0.5874], ["C", 0.8304, 0.9988, 0.5884], ["C", 0.6661, 0.1645, 0.5853], ["C", 0.8334, 0.4989, 0.5864], ["C", 0.9981, 0.834, 0.5869], ["C", 0.9993, 0.3351, 0.5866], ["Si", 0.1668, 0.667, 0.5454], ["Si", 0.3329, 0.9992, 0.5448], ["Si", 0.1668, 0.1676, 0.5452], ["Si", 0.3341, 0.5006, 0.5455], ["Si", 0.4997, 0.8328, 0.5453], ["Si", 0.4995, 0.3329, 0.545], ["Si", 0.6667, 0.6663, 0.5457], ["Si", 0.8324, 0.9993, 0.5457], ["Si", 0.6666, 0.1661, 0.5446], ["Si", 0.8335, 0.4998, 0.5451], ["Si", 0.9993, 0.8332, 0.5453], ["Si", 0.9997, 0.3339, 0.5452], ["C", 0.1667, 0.5, 0.5313], ["C", 0.3333, 0.8333, 0.5313], ["C", 0.1667, 1.0, 0.5313], ["C", 0.3333, 0.3333, 0.5313], ["C", 0.5, 0.6667, 0.5313], ["C", 0.5, 0.1667, 0.5313], ["C", 0.6667, 0.5, 0.5313], ["C", 0.8333, 0.8333, 0.5313], ["C", 0.6667, 1.0, 0.5313], ["C", 0.8333, 0.3333, 0.5313], ["C", 0.0, 0.6667, 0.5313], ["C", 0.0, 0.1667, 0.5313], ["Si", 0.1667, 0.5, 0.4898], ["Si", 0.3333, 0.8333, 0.4898], ["Si", 0.1667, 1.0, 0.4898], ["Si", 0.3333, 0.3333, 0.4898], ["Si", 0.5, 0.6667, 0.4898], ["Si", 0.5, 0.1667, 0.4898], ["Si", 0.6667, 0.5, 0.4898], ["Si", 0.8333, 0.8333, 0.4898], ["Si", 0.6667, 1.0, 0.4898], ["Si", 0.8333, 0.3333, 0.4898], ["Si", 0.0, 0.6667, 0.4898], ["Si", 0.0, 0.1667, 0.4898], ["C", 0.1667, 0.6667, 0.476], ["C", 0.3333, 0.0, 0.476], ["C", 0.1667, 0.1667, 0.476], ["C", 0.3333, 0.5, 0.476], ["C", 0.5, 0.8333, 0.476], ["C", 0.5, 0.3333, 0.476], ["C", 0.6667, 0.6667, 0.476], ["C", 0.8333, 0.0, 0.476], ["C", 0.6667, 0.1667, 0.476], ["C", 0.8333, 0.5, 0.476], ["C", 0.0, 0.8333, 0.476], ["C", 0.0, 0.3333, 0.476], ["Si", 0.1667, 0.6667, 0.4347], ["Si", 0.3333, 0.0, 0.4347], ["Si", 0.1667, 0.1667, 0.4347], ["Si", 0.3333, 0.5, 0.4347], ["Si", 0.5, 0.8333, 0.4347], ["Si", 0.5, 0.3333, 0.4347], ["Si", 0.6667, 0.6667, 0.4347], ["Si", 0.8333, 0.0, 0.4347], ["Si", 0.6667, 0.1667, 0.4347], ["Si", 0.8333, 0.5, 0.4347], ["Si", 0.0, 0.8333, 0.4347], ["Si", 0.0, 0.3333, 0.4347], ["C", 1.0, 0.5, 0.421], ["C", 0.1667, 0.8333, 0.421], ["C", 0.0, 0.0, 0.421], ["C", 0.1667, 0.3333, 0.421], ["C", 0.3333, 0.6667, 0.421], ["C", 0.3333, 0.1667, 0.421], ["C", 0.5, 0.5, 0.421], ["C", 0.6667, 0.8333, 0.421], ["C", 0.5, 1.0, 0.421], ["C", 0.6667, 0.3333, 0.421], ["C", 0.8333, 0.6667, 0.421], ["C", 0.8333, 0.1667, 0.421], ["Si", 1.0, 0.5, 0.3796], ["Si", 0.1667, 0.8333, 0.3796], ["Si", 0.0, 0.0, 0.3796], ["Si", 0.1667, 0.3333, 0.3796], ["Si", 0.3333, 0.6667, 0.3796], ["Si", 0.3333, 0.1667, 0.3796], ["Si", 0.5, 0.5, 0.3796], ["Si", 0.6667, 0.8333, 0.3796], ["Si", 0.5, 1.0, 0.3796], ["Si", 0.6667, 0.3333, 0.3796], ["Si", 0.8333, 0.6667, 0.3796], ["Si", 0.8333, 0.1667, 0.3796], ["C", 0.1667, 0.6667, 0.3657], ["C", 0.3333, 0.0, 0.3657], ["C", 0.1667, 0.1667, 0.3657], ["C", 0.3333, 0.5, 0.3657], ["C", 0.5, 0.8333, 0.3657], ["C", 0.5, 0.3333, 0.3657], ["C", 0.6667, 0.6667, 0.3657], ["C", 0.8333, 0.0, 0.3657], ["C", 0.6667, 0.1667, 0.3657], ["C", 0.8333, 0.5, 0.3657], ["C", 0.0, 0.8333, 0.3657], ["C", 0.0, 0.3333, 0.3657], ["H", 0.1667, 0.6667, 0.3423], ["H", 0.3333, 0.0, 0.3423], ["H", 0.1667, 0.1667, 0.3423], ["H", 0.3333, 0.5, 0.3423], ["H", 0.5, 0.8333, 0.3423], ["H", 0.5, 0.3333, 0.3423], ["H", 0.6667, 0.6667, 0.3423], ["H", 0.8333, 0.0, 0.3423], ["H", 0.6667, 0.1667, 0.3423], ["H", 0.8333, 0.5, 0.3423], ["H", 0.0, 0.8333, 0.3423], ["H", 0.0, 0.3333, 0.3423], ["Si", 0.0037, 0.5013, 0.0003], ["Si", 0.1651, 0.8311, 0.0016], ["Si", 0.9997, 0.9994, 0.9974], ["Si", 0.1687, 0.3351, 0.9978], ["Si", 0.334, 0.6666, 0.0008], ["Si", 0.3327, 0.1667, 0.0009], ["Si", 0.501, 0.5011, 0.0004], ["Si", 0.6673, 0.8354, 0.9978], ["Si", 0.4982, 0.9974, 0.0005], ["Si", 0.6694, 0.3335, 0.0008], ["Si", 0.8322, 0.6666, 0.999], ["Si", 0.8337, 0.1672, 0.0007], ["C", 0.1673, 0.6662, 0.0143], ["C", 0.3327, 0.0001, 0.0142], ["C", 0.1663, 0.1675, 0.0125], ["C", 0.334, 0.4998, 0.0134], ["C", 0.5004, 0.8328, 0.0135], ["C", 0.5012, 0.3331, 0.0134], ["C", 0.6674, 0.6685, 0.013], ["C", 0.8344, 0.0006, 0.0128], ["C", 0.6655, 0.1653, 0.0138], ["C", 0.836, 0.5015, 0.0133], ["C", 0.9985, 0.8324, 0.013], ["C", 0.0022, 0.334, 0.0133], ["Si", 0.1664, 0.6662, 0.0555], ["Si", 0.3331, 1.0, 0.0554], ["Si", 0.166, 0.1667, 0.0544], ["Si", 0.3333, 0.4997, 0.0549], ["Si", 0.5004, 0.8331, 0.0549], ["Si", 0.5001, 0.3331, 0.0551], ["Si", 0.667, 0.6675, 0.0546], ["Si", 0.8336, 0.9998, 0.0544], ["Si", 0.6662, 0.1661, 0.0552], ["Si", 0.8341, 0.5007, 0.055], ["Si", 0.999, 0.8331, 0.0547], ["Si", 0.0007, 0.3333, 0.0549], ["C", 0.1667, 0.5, 0.0688], ["C", 0.3333, 0.8333, 0.0688], ["C", 0.1667, 1.0, 0.0688], ["C", 0.3333, 0.3333, 0.0688], ["C", 0.5, 0.6667, 0.0688], ["C", 0.5, 0.1667, 0.0688], ["C", 0.6667, 0.5, 0.0688], ["C", 0.8333, 0.8333, 0.0688], ["C", 0.6667, 1.0, 0.0688], ["C", 0.8333, 0.3333, 0.0688], ["C", 0.0, 0.6667, 0.0688], ["C", 0.0, 0.1667, 0.0688], ["Si", 0.1667, 0.5, 0.1103], ["Si", 0.3333, 0.8333, 0.1103], ["Si", 0.1667, 1.0, 0.1103], ["Si", 0.3333, 0.3333, 0.1103], ["Si", 0.5, 0.6667, 0.1103], ["Si", 0.5, 0.1667, 0.1103], ["Si", 0.6667, 0.5, 0.1103], ["Si", 0.8333, 0.8333, 0.1103], ["Si", 0.6667, 1.0, 0.1103], ["Si", 0.8333, 0.3333, 0.1103], ["Si", 0.0, 0.6667, 0.1103], ["Si", 0.0, 0.1667, 0.1103], ["C", 0.1667, 0.6667, 0.1241], ["C", 0.3333, 0.0, 0.1241], ["C", 0.1667, 0.1667, 0.1241], ["C", 0.3333, 0.5, 0.1241], ["C", 0.5, 0.8333, 0.1241], ["C", 0.5, 0.3333, 0.1241], ["C", 0.6667, 0.6667, 0.1241], ["C", 0.8333, 0.0, 0.1241], ["C", 0.6667, 0.1667, 0.1241], ["C", 0.8333, 0.5, 0.1241], ["C", 0.0, 0.8333, 0.1241], ["C", 0.0, 0.3333, 0.1241], ["Si", 0.1667, 0.6667, 0.1654], ["Si", 0.3333, 0.0, 0.1654], ["Si", 0.1667, 0.1667, 0.1654], ["Si", 0.3333, 0.5, 0.1654], ["Si", 0.5, 0.8333, 0.1654], ["Si", 0.5, 0.3333, 0.1654], ["Si", 0.6667, 0.6667, 0.1654], ["Si", 0.8333, 0.0, 0.1654], ["Si", 0.6667, 0.1667, 0.1654], ["Si", 0.8333, 0.5, 0.1654], ["Si", 0.0, 0.8333, 0.1654], ["Si", 0.0, 0.3333, 0.1654], ["C", 1.0, 0.5, 0.1791], ["C", 0.1667, 0.8333, 0.1791], ["C", 0.0, 0.0, 0.1791], ["C", 0.1667, 0.3333, 0.1791], ["C", 0.3333, 0.6667, 0.1791], ["C", 0.3333, 0.1667, 0.1791], ["C", 0.5, 0.5, 0.1791], ["C", 0.6667, 0.8333, 0.1791], ["C", 0.5, 1.0, 0.1791], ["C", 0.6667, 0.3333, 0.1791], ["C", 0.8333, 0.6667, 0.1791], ["C", 0.8333, 0.1667, 0.1791], ["Si", 1.0, 0.5, 0.2205], ["Si", 0.1667, 0.8333, 0.2205], ["Si", 0.0, 0.0, 0.2205], ["Si", 0.1667, 0.3333, 0.2205], ["Si", 0.3333, 0.6667, 0.2205], ["Si", 0.3333, 0.1667, 0.2205], ["Si", 0.5, 0.5, 0.2205], ["Si", 0.6667, 0.8333, 0.2205], ["Si", 0.5, 1.0, 0.2205], ["Si", 0.6667, 0.3333, 0.2205], ["Si", 0.8333, 0.6667, 0.2205], ["Si", 0.8333, 0.1667, 0.2205], ["C", 0.1667, 0.6667, 0.2344], ["C", 0.3333, 0.0, 0.2344], ["C", 0.1667, 0.1667, 0.2344], ["C", 0.3333, 0.5, 0.2344], ["C", 0.5, 0.8333, 0.2344], ["C", 0.5, 0.3333, 0.2344], ["C", 0.6667, 0.6667, 0.2344], ["C", 0.8333, 0.0, 0.2344], ["C", 0.6667, 0.1667, 0.2344], ["C", 0.8333, 0.5, 0.2344], ["C", 0.0, 0.8333, 0.2344], ["C", 0.0, 0.3333, 0.2344], ["H", 0.1667, 0.6667, 0.2578], ["H", 0.3333, 0.0, 0.2578], ["H", 0.1667, 0.1667, 0.2578], ["H", 0.3333, 0.5, 0.2578], ["H", 0.5, 0.8333, 0.2578], ["H", 0.5, 0.3333, 0.2578], ["H", 0.6667, 0.6667, 0.2578], ["H", 0.8333, 0.0, 0.2578], ["H", 0.6667, 0.1667, 0.2578], ["H", 0.8333, 0.5, 0.2578], ["H", 0.0, 0.8333, 0.2578], ["H", 0.0, 0.3333, 0.2578], ["O", 0.5866, 0.0829, 0.7436], ["O", 0.5425, 0.8509, 0.8845], ["O", 0.0709, 0.2749, 0.8316], ["Er", 0.3792, 0.642, 0.861], ["Ta", 0.9283, 0.8056, 0.8009], ["Ta", 0.1618, 0.0285, 0.6606], ["O", 0.8252, 0.5785, 0.6922], ["O", 0.4914, 0.4226, 0.7092], ["Er", 0.6256, 0.9532, 0.9276], ["Er", 0.9185, 0.8453, 0.9249], ["Ta", 0.9892, 0.674, 0.6674], ["O", 0.2985, 0.4905, 0.7436], ["O", 0.4901, 0.3435, 0.9164], ["O", 0.7851, 0.6108, 0.8196], ["O", 0.5075, 0.4855, 0.6366], ["O", 0.1734, 0.9806, 0.9159], ["O", 0.8191, 0.657, 0.9624], ["O", 0.3305, 0.668, 0.6373], ["O", 0.3078, 0.2347, 0.8064], ["Ta", 0.6673, 0.2526, 0.7685], ["Ta", 0.2576, 0.7833, 0.8046], ["O", 0.5337, 0.1005, 0.8545], ["O", 0.062, 0.8594, 0.6854], ["Er", 0.5449, 0.4187, 0.8131], ["Er", 0.2657, 0.2956, 0.9245], ["Ta", 0.6596, 0.1342, 0.6597], ["O", 0.828, 0.182, 0.6362], ["O", 0.3209, 0.6622, 0.9649], ["O", 0.8352, 0.7547, 0.7661], ["O", 0.8277, 0.1817, 0.9647], ["O", 0.7357, 0.1806, 0.9126], ["O", 0.8262, 0.3287, 0.8566], ["Ta", 0.4232, 0.8987, 0.7369], ["Ta", 0.8458, 0.333, 0.938], ["Ta", 0.3098, 0.992, 0.9428], ["O", 0.1642, 0.3622, 0.6356], ["O", 0.6601, 0.9835, 0.6808], ["O", 0.4826, 0.2481, 0.7672], ["Ta", 0.2782, 0.1065, 0.7695], ["Er", 0.609, 0.264, 0.8874], ["O", 0.4844, 0.9911, 0.9643], ["O", 0.0004, 0.992, 0.9623], ["O", 0.1728, 0.8305, 0.9655], ["O", 0.1511, 0.8411, 0.6368], ["O", 0.273, 0.1185, 0.8625], ["O", 0.8349, 0.1141, 0.8584], ["O", 0.5441, 0.5578, 0.7762], ["O", 0.6981, 0.6438, 0.9097], ["O", 0.0174, 0.3997, 0.9134], ["Ta", 0.4188, 0.6319, 0.7704], ["O", 0.0124, 0.4993, 0.9633], ["O", 0.3165, 0.5216, 0.9112], ["O", 0.6507, 0.7204, 0.6979], ["O", 0.9396, 0.74, 0.8817], ["O", 0.0624, 0.7314, 0.8051], ["O", 0.1323, 0.2538, 0.8847], ["Ta", 0.7205, 0.9067, 0.8618], ["O", 0.6652, 0.8426, 0.9625], ["O", 0.3816, 0.4325, 0.8473], ["O", 0.2305, 0.2143, 0.7437], ["O", 0.3315, 0.1575, 0.9637], ["O", 0.0896, 0.9852, 0.7884], ["O", 0.2259, 0.1796, 0.6869], ["O", 0.7806, 0.446, 0.9163], ["Ta", 0.2002, 0.5748, 0.932], ["O", 0.6866, 0.3457, 0.9644], ["O", 0.1283, 0.3617, 0.6939], ["O", 0.6653, 0.3143, 0.6343], ["Ta", 0.5454, 0.7705, 0.6754], ["O", 0.6329, 0.2787, 0.8104], ["O", 0.0141, 0.0151, 0.6368], ["O", 0.6264, 0.24, 0.6869], ["O", 0.1124, 0.6165, 0.6853], ["O", 0.5399, 0.8076, 0.7523], ["Ta", 0.7677, 0.6424, 0.8608], ["O", 0.2381, 0.7394, 0.9124], ["O", 0.2994, 0.7907, 0.845], ["O", 0.2856, 0.7382, 0.7635], ["O", 0.447, 0.0401, 0.9117], ["O", 0.3224, 0.1429, 0.6353], ["O", 0.7776, 0.1852, 0.7912], ["O", 0.5068, 0.4944, 0.9644], ["Ta", 0.7028, 0.1531, 0.831], ["O", 0.1771, 0.3464, 0.962], ["O", 0.6377, 0.8058, 0.6374], ["O", 0.3705, 0.5681, 0.6834], ["Er", 0.3016, 0.9428, 0.8749], ["O", 0.8649, 0.8687, 0.8363], ["O", 0.3543, 0.6474, 0.8086], ["Ta", 0.2898, 0.358, 0.7129], ["Er", 0.6193, 0.4315, 0.668], ["O", 0.8062, 0.9367, 0.9014], ["O", 0.8435, 0.6511, 0.6367], ["Ta", 0.6487, 0.501, 0.9368], ["O", 0.4131, 0.8265, 0.7002], ["O", 0.3433, 0.9764, 0.7973], ["O", 0.6167, 0.6908, 0.8561], ["O", 0.1433, 0.5161, 0.8616], ["O", 0.0155, 0.5205, 0.6373], ["O", 0.2971, 0.982, 0.7409], ["O", 0.5017, 0.0093, 0.6353], ["Er", 0.7037, 0.5899, 0.734], ["Ta", 0.2286, 0.2473, 0.8435], ["O", 0.6371, 0.4427, 0.8609], ["Ta", 0.0086, 0.3287, 0.8669], ["Ta", 0.1846, 0.5061, 0.6642], ["O", 0.6307, 0.9442, 0.8283], ["O", 0.7628, 0.4338, 0.7524]]}, "definitions": "The barrier for holes is the channel's valence edge less the insulator's, and that for electrons is the insulator's conduction edge less the channel's. By our own rule, the glass's valence edge passes over one filled level for every 20 anions, which in oxides usually puts it 0.2 to 0.7 eV under the highest, and with nitrogen can put it further. Its conduction edge passes over up to as many empty levels that are spread over fewer than ten atoms.", "run_times": ["r²SCAN and HSE06 on the channel's crystal in our DFT code (8 atoms): 8 s on 16 vCPUs (Intel Xeon).", "melt, quench and vibrations of the glass with PET-MAD, 6 runs (96 atoms): 1,854 to 4,961 s each on 4 vCPUs (AMD EPYC).", "r²SCAN relaxation of the glass in our DFT code, 6 runs (96 atoms): 198 to 1,386 s each on 16 vCPUs (Intel Xeon).", "levels of the glass in our DFT code, once with HSE06 and twice with dielectric-dependent PBE0, 6 runs (96 atoms): 283 to 347 s each on 16 vCPUs (AMD EPYC, Intel Xeon).", "melt and quench of the insulator on the channel with PET-MAD, 10 runs (276 atoms): 1,160 to 1,744 s each on 16 vCPUs (AMD EPYC, Intel Xeon).", "r²SCAN relaxation of the stack in our DFT code, 10 runs (372 atoms): 290 to 573 s each on 16 vCPUs (Intel Xeon)."]}